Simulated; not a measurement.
{"formula": "Ni6GeAs", "space_group": "P4/mmm", "property": "electric field gradients and quadrupole couplings", "method": {"name": "r²SCAN", "program": "our DFT code", "known_error": "In our tests on 74 crystals, 83 quadrupole couplings of various elements lay typically 10% from the measured ones, and within 25% four times in five, though small ones can be far off."}, "notes": ["The gradients are for atoms at rest. Vzz is the tensor's principal value of largest size. A coupling is the size of eQVzz/h, for the isotope's tabulated quadrupole moment Q (Stone, IAEA, INDC(NDS)-0833, 2021). A site's number counts its element's sites in the structure's order."], "caution": "Some of these results are doubtful; see the notes after them.", "values": {"sites": {"Ni1": {"Vzz_1e21_V_per_m2": -5.83, "asymmetry": 0.56, "isotope": "61Ni", "quadrupole_coupling_size_MHz": 22.8, "highest_NQR_line_MHz": 12.0}, "Ni2": {"Vzz_1e21_V_per_m2": -5.93, "asymmetry": 0.01, "isotope": "61Ni", "quadrupole_coupling_size_MHz": 23.2, "highest_NQR_line_MHz": 11.6}, "Ge": {"Vzz_1e21_V_per_m2": -0.03}, "As": {"Vzz_1e21_V_per_m2": 0.12, "asymmetry": 0.0, "Vzz_axis": "along c", "isotope": "75As", "quadrupole_coupling_size_MHz": 0.882, "highest_NQR_line_MHz": 0.441}}}, "structure": {"cell": {"a": 5.01, "c": 3.536}, "sites": [["Ni", "2e", 0, 0.5, 0.5], ["Ni", "4j", 0.2489, 0.2489, 0], ["Ge", "1b", 0, 0, 0.5], ["As", "1d", 0.5, 0.5, 0.5]], "relaxed_in": "r²SCAN", "starting_structure": "a calculated one from the Alexandria database"}, "ground_state": {"method": "r²SCAN", "program": "our DFT code", "energy_above_hull_meV_per_atom": 34, "magnetic_order": "none"}, "notes_on_the_results": {"notes": ["By Löwdin's projections, As's p orbital along the axis of Vzz holds 1.24 electrons, and the two across it 1.24 each on average. These counts move charge from anions to cations, so they compare only between sites with like neighbours, and to about 0.03 electron. In our tests an imbalance of under 0.2 electron followed the gradient poorly.", "The gradient at Ni1 and Ni2 is less sure than the known error says. In our repeats of gradients over 0.3 × 10²¹ V/m² that passed our other checks, our DFT code's and VASP's sizes differed by over a quarter at 17 of 48 sites of Ni and 12 of 44 of Ir, against 4% of all others.", "At Ni1, Ni2 and Ge, a coarser mesh of k-points may change the gradient by up to a quarter, or by 0.04 × 10²¹ V/m² where it is small.", "At Ge the asymmetry comes out as 0.00, and 73Ge's coupling and highest NQR line as 0.119 and 0.02 MHz. Only Vzz is given as a value, and it shows only that the gradient is near zero, since in a metal so small a one may be mostly the k-mesh's noise."]}, "run_times": {"this_property": ["Our DFT code, r²SCAN single point with electric field gradients (8 atoms, 4,096 k-points): 19 s on 16 vCPUs (AMD EPYC).", "Our DFT code, r²SCAN single point with electric field gradients (8 atoms, 2,106 k-points): 40 s on 4 vCPUs (AMD EPYC).", "Our DFT code, r²SCAN single point (8 atoms, 980 k-points): 28 s on 4 vCPUs (AMD EPYC).", "Together these used 9.6 vCPU-minutes."]}}